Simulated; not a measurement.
{"material": "Co(0001) on ZrO₂(001) (tetragonal zirconia structure)", "family": "metal films on oxides and halides", "design": {"metal": "Co(0001)", "substrate": "t-ZrO2(001)"}, "interface": "Co(0001) on ZrO₂(001) (tetragonal zirconia structure)", "metal_structure": "hcp", "model": "A clean film on a clean face, at 0 K. It is strained to a common cell with at least six of its atoms to a layer, and never to a smaller one or a multiple of that, even where the two lattices match, so it usually meets the face at many different sites. The work of adhesion is the work to part them, or twice the metal's surface energy if that is less. The contact angle follows from it by the Young–Dupré equation.", "method": "r²SCAN+rVV10 with PAW at 450 eV, in the DFT code. The learned potential PET-MAD searched for the face's reconstruction and the film's placing, and DFT relaxed the lowest that it found, with the ceramic's lower half held and the film's outer layers rigid. There is no dipole correction. Each material's crystal and surface energy, and an insulator's band edges, were calculated once beforehand, and aren't among this design's timed runs.", "check_against_measurements": {"summary": "The work of adhesion was compared with published wetting, mostly read at second hand (Harding 1970, Ogino 1973, Li 1992, Gladkikh 2015, and others). Nearly all is of liquid drops, whose works were divided by 0.78, the median ratio of the liquids' measured tensions to the calculated surface energies. On 46 pairs, changes were 0.73 J/m² off, against 0.84 for predicting none, but changes of substrate alone were no better than predicting none, and Fe, Co and Ni on silica came out about 1 J/m² too low. So the least change is supported only for a change of metal. A single contact angle, fitted to all pairs, does better, at 0.60. Pairs that reacted in the laboratory were left out, though some are allowed here, such as Ti on MgO. The angle was not scored, and the height and the barrier are unchecked. Three pairs that were found later, on Y₂O₃ and BaTiO₃, were missed by 0.4 to 0.6 J/m², and leave those figures nearly as they are. Only 16 of the listed crystals were compared, so the rest are unchecked, as are films of Sb, Bi and compounds.", "properties": {"work of adhesion": {"bar": "missed, with an error in a change of 0.73 J/m² where at most 0.45 was allowed, and 73% of signs right where 80% were needed", "least_change_taken_as_resolved": "0.8 J/m²"}}, "failed": {"a work of adhesion's change between two substrates": "an error in a change of 0.68 J/m², against a bar of 0.45 and 0.60 for predicting no change"}}, "warnings": ["The pair was screened for reactions by a potential with no spin, which can miss this metal's."], "work_of_adhesion_J_per_m2": 1.36, "work_to_part_J_per_m2": 1.36, "work_to_part_before_sides_relax_J_per_m2": 1.74, "work_to_part_by_PET_MAD_J_per_m2": 1.61, "contact_angle_degrees": 118, "metal_surface_energy_J_per_m2": 2.55, "ceramic_surface_energy_mean_of_both_faces_J_per_m2": 1.67, "first_layer_above_highest_ceramic_atom_angstrom": 1.6, "first_layer_to_nearest_ceramic_atom": {"Co–O": {"least_angstrom": 1.93, "mean_angstrom": 2.2}, "Co–Zr": {"least_angstrom": 2.77, "mean_angstrom": 3.03}}, "in_the_top_angstrom_of_a_cell_of_the_bare_face": "1 O and 1 Zr", "area_angstrom2": 64.6, "film_principal_strains": [0.031, -0.0079], "angle_as_laid_between_film_shortest_in_plane_bond_and_face_shortest_repeat_degrees": 14.0, "k_mesh": [5, 2, 1], "electron_barrier_with_HSE06_edges_eV": 1.31, "ceramic_HSE06_gap_on_its_mesh_eV": 5.71, "barrier_range_over_the_middle_atoms_eV": 0.36, "barrier_definition": "The bulk's HSE06 conduction edge, lined up on the electrostatic potential at the slab's middle atoms, less the slab's r²SCAN+rVV10 Fermi level. The range is the span of those atoms' line-ups. That span is between single sites of a thin, relaxed slab, and isn't the mean's error. In 173 test designs the innermost atoms alone moved the mean by at most about 0.25 eV.", "bulk_HSE06_and_r2SCAN_edges_seconds_on_16_CPUs": 43, "structure_relaxed_by_PET_MAD": {"cell_angstrom": [[3.593, 3.593, 0.0], [-7.187, 10.78, 0.0], [0.0, 0.0, 28.284]], "elements": ["O", "O", "O", "O", "O", "Zr", "Zr", "Zr", "Zr", "Zr", "O", "O", "O", "O", "O", "O", "O", "O", "O", "O", "Zr", "Zr", "Zr", "Zr", "Zr", "O", "O", "O", "O", "O", "O", "O", "O", "O", "O", "Zr", "Zr", "Zr", "Zr", "Zr", "O", "O", "O", "O", "O", "O", "O", "O", "O", "O", "Zr", "Zr", "Zr", "Zr", "Zr", "O", "O", "O", "O", "O", "Co", "Co", "Co", "Co", "Co", "Co", "Co", "Co", "Co", "Co", "Co", "Co", "Co", "Co", "Co", "Co", "Co", "Co", "Co", "Co", "Co", "Co", "Co", "Co", "Co", "Co", "Co", "Co", "Co", "Co", "Co", "Co", "Co", "Co", "Co", "Co", "Co", "Co", "Co", "Co", "Co", "Co", "Co", "Co", "Co", "Co", "Co", "Co"], "positions_angstrom": [[-1.832, 7.185, 5.5], [-1.832, 10.779, 5.5], [-5.426, 10.779, 5.5], [1.761, 3.592, 5.5], [-1.832, 3.592, 5.5], [-3.631, 7.185, 6.444], [-3.631, 10.779, 6.444], [3.556, 3.592, 6.444], [-0.037, 3.592, 6.444], [-0.037, 7.185, 6.444], [-3.624, 8.982, 7.387], [-3.624, 12.576, 7.387], [-0.031, 1.795, 7.387], [-0.031, 5.389, 7.387], [-0.031, 8.982, 7.387], [-1.818, 7.186, 8.101], [-1.818, 10.779, 8.101], [-5.412, 10.779, 8.101], [1.775, 3.592, 8.101], [-1.818, 3.592, 8.101], [-1.796, 8.983, 9.085], [-5.389, 8.983, 9.085], [-5.389, 12.576, 9.085], [1.798, 5.389, 9.085], [-1.796, 5.389, 9.085], [-3.594, 8.984, 10.118], [-3.594, 12.577, 10.118], [-0.0, 1.797, 10.118], [-0.0, 5.39, 10.118], [-3.594, 5.39, 10.118], [-1.794, 7.186, 10.775], [-1.796, 10.804, 10.757], [-5.395, 10.787, 10.688], [1.788, 3.558, 10.762], [-1.809, 3.595, 10.761], [-3.594, 7.21, 11.746], [-3.615, 10.822, 11.669], [-3.573, 14.379, 11.699], [-0.001, 3.565, 11.726], [0.006, 7.168, 11.736], [-3.497, 9.071, 12.696], [-3.594, 12.572, 12.798], [-0.298, 1.76, 12.658], [-0.162, 5.363, 12.757], [-0.043, 8.971, 12.781], [-1.908, 7.224, 13.47], [-1.576, 10.871, 13.426], [-5.48, 10.834, 13.284], [1.573, 3.509, 13.459], [-1.98, 3.56, 13.485], [-1.827, 9.06, 14.341], [-5.334, 9.062, 14.335], [1.897, 1.761, 14.396], [1.759, 5.338, 14.37], [-1.872, 5.392, 14.327], [-3.592, 9.8, 15.052], [-3.502, 12.836, 15.427], [0.028, 1.553, 15.134], [-0.114, 5.356, 15.381], [-0.008, 9.151, 15.526], [-0.686, 15.521, 16.955], [-2.544, 13.648, 16.925], [-0.104, 13.071, 16.876], [-1.88, 11.258, 17.029], [0.471, 10.666, 16.867], [2.922, 10.02, 16.907], [-1.331, 8.831, 16.945], [1.06, 8.248, 16.942], [3.5, 7.719, 16.898], [1.695, 5.887, 17.077], [-3.154, 16.074, 16.925], [-4.953, 14.288, 17.045], [-2.091, 15.042, 18.799], [-3.897, 13.239, 18.914], [-1.489, 12.673, 18.84], [0.279, 14.431, 18.858], [-0.892, 10.238, 18.874], [1.497, 9.672, 18.849], [0.875, 12.026, 18.77], [-0.322, 7.816, 18.874], [2.101, 7.312, 18.838], [3.886, 9.05, 18.906], [-4.474, 15.644, 18.9], [-2.722, 17.438, 18.832], [-0.716, 15.457, 20.781], [-2.513, 13.66, 20.781], [-0.118, 13.061, 20.781], [-1.914, 11.265, 20.781], [0.481, 10.666, 20.781], [2.877, 10.067, 20.781], [-1.315, 8.869, 20.781], [1.08, 8.27, 20.781], [3.476, 7.671, 20.781], [1.679, 5.874, 20.781], [-3.112, 16.056, 20.781], [-4.909, 14.259, 20.781], [-2.114, 15.058, 22.784], [-3.911, 13.261, 22.784], [-1.515, 12.662, 22.784], [0.282, 14.459, 22.784], [-0.916, 10.266, 22.784], [1.48, 9.668, 22.784], [0.881, 12.063, 22.784], [-0.317, 7.871, 22.784], [2.078, 7.272, 22.784], [3.875, 9.069, 22.784], [-4.51, 15.657, 22.784], [-2.713, 17.454, 22.784]]}, "structure_relaxed_by_DFT": {"cell_angstrom": [[3.593, 3.593, 0.0], [-7.187, 10.78, 0.0], [0.0, 0.0, 28.284]], "elements": ["O", "O", "O", "O", "O", "Zr", "Zr", "Zr", "Zr", "Zr", "O", "O", "O", "O", "O", "O", "O", "O", "O", "O", "Zr", "Zr", "Zr", "Zr", "Zr", "O", "O", "O", "O", "O", "O", "O", "O", "O", "O", "Zr", "Zr", "Zr", "Zr", "Zr", "O", "O", "O", "O", "O", "O", "O", "O", "O", "O", "Zr", "Zr", "Zr", "Zr", "Zr", "O", "O", "O", "O", "O", "Co", "Co", "Co", "Co", "Co", "Co", "Co", "Co", "Co", "Co", "Co", "Co", "Co", "Co", "Co", "Co", "Co", "Co", "Co", "Co", "Co", "Co", "Co", "Co", "Co", "Co", "Co", "Co", "Co", "Co", "Co", "Co", "Co", "Co", "Co", "Co", "Co", "Co", "Co", "Co", "Co", "Co", "Co", "Co", "Co", "Co", "Co", "Co"], "positions_angstrom": [[-1.832, 7.185, 5.5], [-1.832, 10.779, 5.5], [-5.426, 10.779, 5.5], [1.761, 3.592, 5.5], [-1.832, 3.592, 5.5], [-3.631, 7.185, 6.444], [-3.631, 10.779, 6.444], [3.556, 3.592, 6.444], [-0.037, 3.592, 6.444], [-0.037, 7.185, 6.444], [-3.624, 8.982, 7.387], [-3.624, 12.576, 7.387], [-0.031, 1.795, 7.387], [-0.031, 5.389, 7.387], [-0.031, 8.982, 7.387], [-1.818, 7.186, 8.101], [-1.818, 10.779, 8.101], [-5.412, 10.779, 8.101], [1.775, 3.592, 8.101], [-1.818, 3.592, 8.101], [-1.796, 8.983, 9.085], [-5.389, 8.983, 9.085], [-5.389, 12.576, 9.085], [1.798, 5.389, 9.085], [-1.796, 5.389, 9.085], [-3.594, 8.984, 10.118], [-3.594, 12.577, 10.118], [0.0, 1.797, 10.118], [0.0, 5.39, 10.118], [-3.594, 5.39, 10.118], [-1.779, 7.194, 10.738], [-1.78, 10.817, 10.75], [-5.399, 10.785, 10.662], [1.798, 3.584, 10.718], [-1.803, 3.614, 10.743], [-3.573, 7.246, 11.759], [-3.623, 10.838, 11.669], [-3.584, 14.406, 11.709], [0.002, 3.645, 11.732], [0.001, 7.243, 11.752], [-3.376, 9.096, 12.66], [-3.536, 12.588, 12.761], [-0.143, 1.817, 12.637], [0.025, 5.443, 12.761], [0.055, 9.022, 12.749], [-1.762, 7.252, 13.44], [-1.48, 10.929, 13.473], [-5.398, 10.844, 13.236], [1.711, 3.568, 13.379], [-1.758, 3.653, 13.464], [-1.787, 9.097, 14.324], [-5.338, 9.12, 14.348], [1.895, 1.804, 14.327], [1.86, 5.402, 14.308], [-1.739, 5.457, 14.386], [-3.565, 9.81, 15.03], [-3.54, 12.842, 15.382], [0.086, 1.435, 15.067], [0.076, 5.494, 15.41], [0.041, 9.028, 15.392], [-0.713, 15.433, 17.038], [-2.523, 13.615, 17.018], [-0.107, 13.007, 16.926], [-1.924, 11.216, 17.131], [0.475, 10.611, 16.896], [2.82, 10.043, 17.043], [-1.286, 8.834, 17.038], [1.034, 8.221, 17.036], [3.428, 7.639, 16.926], [1.601, 5.883, 17.055], [-3.158, 16.045, 16.949], [-4.95, 14.263, 17.082], [-2.124, 15.016, 18.932], [-3.9, 13.193, 18.972], [-1.497, 12.614, 18.956], [0.261, 14.366, 18.958], [-0.9, 10.204, 18.966], [1.467, 9.608, 18.942], [0.884, 11.994, 18.924], [-0.318, 7.772, 18.983], [2.092, 7.218, 18.962], [3.861, 8.975, 18.963], [-4.496, 15.619, 18.95], [-2.712, 17.39, 18.937], [-0.758, 15.443, 20.997], [-2.555, 13.646, 20.997], [-0.159, 13.048, 20.997], [-1.956, 11.251, 20.997], [0.44, 10.652, 20.997], [2.836, 10.053, 20.997], [-1.357, 8.855, 20.997], [1.039, 8.256, 20.997], [3.434, 7.657, 20.997], [1.638, 5.861, 20.997], [-3.154, 16.042, 20.997], [-4.95, 14.245, 20.997], [-2.156, 15.044, 23.0], [-3.952, 13.247, 23.0], [-1.557, 12.648, 23.0], [0.24, 14.445, 23.0], [-0.958, 10.253, 23.0], [1.438, 9.654, 23.0], [0.839, 12.049, 23.0], [-0.359, 7.857, 23.0], [2.037, 7.258, 23.0], [3.834, 9.055, 23.0], [-4.551, 15.643, 23.0], [-2.754, 17.44, 23.0]]}, "run_times": ["search of a film's placings with PET-MAD (108 atoms): 119 s on 16 vCPUs (AMD EPYC).", "r²SCAN+rVV10 relaxation of a slab (108 atoms): 449 s on 60 vCPUs (AMD EPYC).", "r²SCAN+rVV10 relaxation of a slab, 4 runs (48 to 60 atoms): 61 to 627 s each on 16 vCPUs (AMD EPYC, Intel Xeon).", "r²SCAN+rVV10 levels of a slab (108 atoms): 74 s on 60 vCPUs (AMD EPYC)."]}